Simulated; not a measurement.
{"property": "XPS core-level shifts at a defect", "host": "germanium", "formula": "Ge", "space_group": "Fd-3m", "defect": "Al on a site of Ge next to an interstitial F", "symbol": "Al_Ge–F_i(-2)", "charge": -2, "series": ["Core-level shifts of Al in germanium", "Core-level shifts of F in germanium", "Core-level shifts of the host's atoms around a guest on a site of Ge next to an interstitial F in germanium"], "method": "Every value is calculated by DFT, and not measured, in the plane-wave PAW program VASP 6.6.1. The cell has 216 sites, on the measured lattice (at 298 K, doi:10.1107/S0021889875010965), with one mean-value k-point, a cutoff of 410 eV, a finer grid for the density than usual and the PAW files Al_GW, F and Ge_GW. The Ge that gets a hole has Ge_d_GW instead, whose d shell is in the valence, both with the hole and without, but not in the relaxation or the table of atoms. The start is the lowest state of this charge in an earlier search of many sites, shapes and spins, in r²SCAN and HSE06. Its relaxation is in the meta-GGA r²SCAN, as a closed shell. That state's bonds, charges and core levels are used to choose at most three atoms, within 5.5 Å of the defect. On that structure, r²SCAN, the screened hybrid HSE06 and the GGA PBEsol give each one's binding energy as the difference of two total energies (ΔSCF), without and with a whole core hole. Its electron leaves the cell, the valence electrons relax, and the atoms and the other core electrons are held. The hole has no spin, and there is no spin–orbit coupling. Such an energy holds a constant of the PAW file, so only its shift is given, from a reference in the same supercell. Our own code aligns each cell with the perfect one by its far atoms' core levels, and takes out the potential of a charged defect's images, as Kumagai and Oba's point charges (Phys. Rev. B 89, 195205) in the crystal's calculated static permittivity. Bader charges are from critic2, with the smooth valence density summed in the whole density's basins, so they can differ from all-electron ones. The warm-ups start from neutral atoms' density, which in a charged cell draws a harmless warning from VASP's mixer (BRMIX).", "definitions": "A positive shift is to a higher binding energy. It's that between two peaks of one sample, with one Fermi level, in the limit of few defects. A defect that moves the Fermi level also moves all the peaks together, which isn't counted. A charged defect's own potential is counted, with no screening by free carriers or by a nearby defect of the other sign. The initial-state part is from the Kohn–Sham core level in the ground state, and the screening part is the rest, which is negative where the electrons screen the hole better than at the reference. The final state is the one that an SCF with a closed shell reached, and there are no satellites, widths or intensities. Few atoms lie beside a dilute defect, so a shift doesn't show that its peak could be seen. A small v is a vacancy.", "lab_check": "This method missed its lab check, whose mark was a mean miss of 25%. On 36 shifts of a host's atom with one or two known bonds changed, r²SCAN's mean miss was 0.63 eV, or 56% of the measured shifts' mean size (59% in HSE06 and 52% in PBEsol). Of the 34 that were measured at 0.3 eV or more, it gave 33 the right sign and 1 almost no shift, but it gave the smaller shift of Si–H in silicon the wrong sign. All are lines of O, C, Si, Ge or As, so no metal's line was checked, and none was measured at a lone defect in a bulk crystal. They are of the same bond at a surface, at an interface or in a film, where its strain, screening and charge differ. Our shift was too large in 13 of the 14 where our defect was charged (mostly O–H), and too small in 15 of the 22 where it was neutral. On 6 shifts between two forms of a guest, mostly in heavily doped or implanted samples, r²SCAN's mean miss was 2.55 eV (89%), with every sign right. Most of that miss is from two shifts in SiO₂ between forms of opposite charge, which it made about 2.5 times too large.", "known_error": "In our tests in r²SCAN, a cell about twice as large moved 35 shifts at 16 charged defects by a mean 0.02 eV (1.5% of their mean size) and at most 0.08, and 12 shifts at 6 neutral ones by a mean 0.04 eV (6%) and at most 0.15, at a deep defect in silicon. A cutoff of 600 eV with harder PAW files for the light elements moved 20 shifts by a mean 0.01 eV (0.7%). Like atoms' core levels in the perfect cells differ by up to 0.04 eV, and mostly by under 0.01, so a shift of under 0.1 eV means little. Searching 61 defects again, with three times the random moves, found a lower state at 7 of their 183 stable charges (4%).", "notes": ["With one k-point, atoms that should be alike beside a deep defect in silicon can differ in their places and shifts, and the most shifted of them is the one given. This host's narrow gap probably gives it the same error.", "In our tests on a few gas molecules, the frozen core of this PAW file for Al put two Al 2p shifts a mean 0.15 eV (12%) off all-electron ΔSCF's in PySCF."], "lines": [{"line": "Al 2p", "atom": "Al1", "which": "the defect's own Al", "neighbours_in_r²SCAN": "1 F at 1.80 Å and 4 Ge at 2.45 to 2.58 Å", "Bader_charge_in_r²SCAN_e": 2.03, "against": "the line of Al_Ge(-1) in the same crystal", "shift_eV": {"r²SCAN": -0.03, "HSE06": -0.05, "PBEsol": -0.06}, "agreement_between_methods": "The three methods agree that it's within 0.1 eV of zero. They span 0.03 eV.", "parts_in_r²SCAN_eV": {"initial_state": -0.19, "screening": 0.16}, "alignment_and_images_included_in_r²SCAN_eV": -0.13, "reference_sites_in_r²SCAN": [{"neighbours": "4 Ge at 2.44 to 2.45 Å", "Bader_charge_e": 1.84}]}, {"line": "F 1s", "atom": "F2", "which": "the defect's own F", "neighbours_in_r²SCAN": "1 Al at 1.80 Å", "Bader_charge_in_r²SCAN_e": -0.93, "against": "the line of F_i(-1) in the same crystal", "shift_eV": {"r²SCAN": 1.16, "HSE06": 1.18, "PBEsol": 1.11}, "agreement_between_methods": "The three methods agree on the sign. They span 0.07 eV, or 6% of their mean size.", "parts_in_r²SCAN_eV": {"initial_state": 0.63, "screening": 0.53}, "alignment_and_images_included_in_r²SCAN_eV": -0.14, "reference_sites_in_r²SCAN": [{"neighbours": "10 Ge at 2.37 to 2.86 Å", "Bader_charge_e": -0.85}]}, {"line": "Ge 2p", "atom": "Ge3", "which": "the Ge whose bonds the defect changes most, or one of several such, which is on or near a site of its own, 2.4 Å from the nearest part of the defect", "neighbours_in_r²SCAN": "3 Ge at 2.41 to 2.47 Å, 1 Al at 2.45 Å and 1 F at 2.81 Å", "Bader_charge_in_r²SCAN_e": -0.41, "against": "the line of Ge in the perfect crystal", "shift_eV": {"r²SCAN": -0.99, "HSE06": -1.0, "PBEsol": -0.9}, "agreement_between_methods": "The three methods agree on the sign. They span 0.10 eV, or 10% of their mean size.", "parts_in_r²SCAN_eV": {"initial_state": -0.97, "screening": -0.02}, "alignment_and_images_included_in_r²SCAN_eV": -0.27, "reference_sites_in_r²SCAN": [{"neighbours": "4 Ge at 2.45 Å", "Bader_charge_e": 0.0}]}], "structure_in_r²SCAN": {"shape": "One Al lies 0.38 Å from a 4-fold site of Ge, with 1 F at 1.80 Å and 4 Ge at 2.45 to 2.58 Å. One F lies between the sites, with 1 Al at 1.80 Å and 9 Ge at 2.58 to 2.96 Å. Those two atoms are 1.80 Å apart.", "largest_force_eV_per_Å": 0.02, "triplet_above_the_closed_shell_at_this_structure_and_k_point_eV": 0.67, "references": {"Al_Ge(-1)": "One Al lies on a 4-fold site of Ge, with 4 Ge at 2.44 to 2.45 Å.", "F_i(-1)": "One F lies between the sites, with 10 Ge at 2.37 to 2.86 Å."}, "primitive_cell_Å": ["0.0000 2.8289 -2.8289", "-2.8285 -2.8288 0.0000", "0.0000 2.8289 2.8289"], "supercell_matrix": [[3, 6, 3], [3, 0, 3], [3, 0, -3]], "nearest_image_Å": 17}, "run_times": ["r²SCAN relaxation in VASP, with core levels and a triplet's single point, 3 runs (216 to 217 atoms): 1,289 to 2,688 s each on 16 vCPUs (AMD EPYC).", "r²SCAN relaxation of the perfect cell in VASP, with core levels (216 atoms): 403 s on 16 vCPUs (AMD EPYC).", "r²SCAN single point in VASP, and its Bader charges in critic2, 4 runs (216 to 217 atoms): 846 to 1,195 s each on 16 vCPUs (AMD EPYC).", "r²SCAN single points without a core hole and with each, in VASP, from a semilocal warm-up, 5 runs (216 to 217 atoms): 810 to 1,853 s each on 16 vCPUs (AMD EPYC).", "HSE06 single point without a core hole, in VASP, from a semilocal warm-up, 6 runs (216 to 217 atoms): 1,335 to 3,876 s each on 16 vCPUs (AMD EPYC, Intel Xeon).", "HSE06 single point with a core hole, in VASP, from a semilocal warm-up, 6 runs (216 to 217 atoms): 1,683 to 2,609 s each on 16 vCPUs (AMD EPYC).", "PBEsol single points without a core hole and with each, in VASP, from a semilocal warm-up, 5 runs (216 to 217 atoms): 379 to 809 s each on 16 vCPUs (AMD EPYC, Intel Xeon).", "PBEsol single point without a core hole, in VASP, from a semilocal warm-up (216 atoms): 180 s on 16 vCPUs (AMD EPYC)."]}